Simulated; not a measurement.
{"formula": "YbBiO4", "space_group": "P2/c", "property": "band gap", "method": {"name": "HSE06, without phonons or spin–orbit coupling", "program": "dft", "known_error": "We have no test on such magnets, and in our tests on 44 magnetic insulators of 3d metals HSE06 missed the measured gap by 0.7 eV on average."}, "notes": ["Spin–orbit coupling, which is left out, may narrow this gap.", "In our tests on 266 insulators with bismuth, it took 0.45 eV off the gap in the median, and up to 1.7.", "HSE06 with spin–orbit coupling isn't set up here for magnets.", "Coordinates of k are in the reciprocal axes of the conventional cell.", "The remaining notes are on the crystal's structure and ground state.", "r²SCAN binds trivalent Yb too weakly, by about 0.6 eV for each Yb atom beyond its usual error, and divalent YbCl₂ by 0.4, in our tests against measurement. It also puts Yb's filled 4f levels too high, which narrows the gap of a compound of divalent Yb or closes it.", "The ground state's two gaps alone don't show whether spin–orbit coupling has inverted the bands.", "r²SCAN can choose the wrong magnetic order, or give one to a crystal that really has none."], "structure": {"cell": {"a": 5.208, "b": 5.421, "c": 5.402, "beta": 93.16}, "sites": [["Yb", "2e", 0, 0.2397, 0.25], ["Bi", "2f", 0.5, 0.7262, 0.25], ["O", "4g", 0.2433, 0.0505, 0.5603], ["O", "4g", 0.249, 0.4551, 0.973]], "relaxed_in": "r²SCAN", "starting_structure": "a guess, made by putting other elements into another crystal's structure, and relaxing or resizing it with learned potentials"}, "values": {"band_gap_eV": 1.93, "gap_type": "indirect", "valence_top_at": "zone-boundary point k = (0, 0.5, 0)", "conduction_bottom_at": "Γ", "least_direct_gap_eV": 1.98, "least_direct_gap_at": "Γ", "band_gap_with_spin_orbit_eV": null}, "ground_state": {"method": "r²SCAN", "program": "dft", "energy_above_hull_meV_per_atom": 0, "band_gap_eV": 0.66, "band_gap_with_spin_orbit_eV": 0.45, "magnetic_order": "antiferromagnetic"}, "run_times": {"this_property": ["HSE06 single point with band energies (12 atoms, 54 k-points, bands at 6 k-points, spin-polarised): 4.4 min on 16 vCPUs (Intel Xeon)."]}}